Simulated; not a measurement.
{"formula": "CsNaAsCl6", "space_group": "P312", "property": "refractive index and optical absorption", "method": {"name": "r²SCAN+rVV10 by independent particles, moved to HSE06's gap, without excitons, local fields, phonons or spin–orbit coupling", "program": "dft", "known_error": "We have no test on magnets, and in our tests on 54 other crystals with direct gaps over 1.2 eV, it missed the refractive index measured below the gap by 3% on average."}, "notes": ["The onsets share the error of HSE06's gap. We have no test on such magnets, and in our tests on 44 magnetic insulators of 3d metals HSE06 missed the measured gap by 0.7 eV on average.", "The remaining notes are on the crystal's structure and ground state.", "r²SCAN+rVV10 can choose the wrong magnetic order, or give one to a crystal that really has none."], "caution": "Some of these results are doubtful; see the notes after them.", "values": {"refractive_index_at_long_wavelengths": 1.81, "electronic_permittivity": 3.26, "refractive_index_at_589_nm": 1.94, "refractive_index_at_589_nm_by_polarisation": {"across c": 1.97, "along c": 1.87}, "birefringence_at_long_wavelengths": 0.034, "birefringence_at_589_nm": 0.101, "abbe_number": null, "onset_of_direct_absorption_at_1_per_μm_eV": 1.05, "onset_above_band_gap_eV": 0.02, "onset_of_direct_absorption_at_10_per_μm_eV": 2.73, "direct_absorption_at_589_nm_per_μm": 0.51, "efficiency_of_an_ideal_solar_cell_0.5_μm_thick_by_direct_absorption_percent": 7.9}, "structure": {"cell": {"a": 6.75, "c": 7.49}, "sites": [["Cs", "1a", 0, 0, 0], ["Na", "1d", "1/3", "2/3", 0.5], ["As", "1f", "2/3", "1/3", 0.5], ["Cl", "6l", 0.3853, 0.0405, 0.6856]], "relaxed_in": "r²SCAN+rVV10", "starting_structure": "a calculated one from the Alexandria database"}, "ground_state": {"method": "r²SCAN+rVV10", "program": "dft", "energy_above_hull_meV_per_atom": 105, "magnetic_order": "antiferromagnetic", "kind_of_order_is_decided_in_this_method": false}, "notes_on_the_results": {"notes": ["Every transition is moved up by 0.55 eV, which makes the least direct gap 1.05 eV, as in HSE06. The band gap in HSE06 is 1.02 eV, and without phonons nothing is absorbed between the two.", "The transition across r²SCAN+rVV10's least direct gap is weak: its Kane energy 2|p|²/m is 0.05 eV, as a mean over polarisations (0.00 across c and 0.15 along c). No transition at that point up to 3.0 eV higher has a mean Kane energy of 1 eV.", "Up to 8 eV, the mean ε₂, smoothed by 0.1 eV, has peaks of 0.83 at 2.7 eV, 4.3 at 4.9 eV, 5.1 at 5.7 eV and 10 at 7.3 eV.", "Light of 589 nm lies above the direct gap, so the index there is the real part of a complex one, which we haven't tested and which can change fast with the wavelength. The mean index doesn't rise from 656 nm to 486, where it is 1.84 and 1.84, so it has no Abbe number.", "Sunlight (AM1.5G) offers 47.0 mA/cm² above the band gap of 1.02 eV, of which a film 500 nm thick on a mirror, with no reflection at its front, absorbs 12.3. With only the radiative loss of a perfect absorber with that gap, a film's efficiency would be 7.9%. That is as uncertain as the absorption near the edge.", "The shift exceeds the gap that it corrects, so the strength of the absorption near the edge is uncertain. Where that absorption is strong, the index is uncertain too, even at long wavelengths. In a magnet one shift for all transitions is crude, and those within an ion's own shell, which colour many such crystals, are missing.", "The remaining notes are on the crystal's structure and ground state.", "The magnetic order is undecided, since the lowest states are too close to rank with confidence.", "The gap depends on the order: in r²SCAN+rVV10 and on the same k-points, another state, with a net moment of 1.0 μB per formula unit, has a gap that is 0.19 eV narrower.", "In r²SCAN+rVV10, a gap as narrow as this crystal's is often half the real one, or less."]}, "run_times": {"this_property": ["HSE06 single point with band energies (18 atoms, 12 k-points, bands at 4 k-points, spin-polarised): 2.1 min on 16 vCPUs (Intel Xeon).", "r²SCAN+rVV10 single point with independent-particle optics (18 atoms, 75 k-points, 177 bands, k·p interpolation between the k-points, spin-polarised): 52 s on 16 vCPUs (Intel Xeon).", "r²SCAN+rVV10 single point with independent-particle optics (18 atoms, 75 k-points, 1 k-point for the optics, 24 empty bands, spin-polarised): 87 s on 16 vCPUs (Intel Xeon).", "Together these used 71 vCPU-minutes."]}}